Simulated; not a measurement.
{"formula": "Pd6InTe2", "space_group": "P-62m", "property": "plasma frequency and Fermi velocity", "method": {"name": "r²SCAN", "program": "The DFT code and BoltzTraP2 26.3.1", "known_error": "In our tests on 28 metals, its plasma frequencies missed the measured ones by 13% in the median and were mostly too high, most of all in the magnets Fe and FeSn, at 1.7 and 2.6 times the measured."}, "notes": ["BoltzTraP2 interpolated the bands from 120 irreducible k-points. The sums over the Fermi surface are at 300 K, without spin–orbit coupling. The plasma frequency is Drude's, unscreened. All electrons are taken to have one mean free path λ, which isn't calculated. Correlations that make electrons heavier are left out."], "values": {"plasma_frequency_eV": 3.4, "rms_fermi_velocity_1e5_m_per_s": 4.65, "resistivity_times_mean_free_path_1e-16_ohm_m2": 21.4, "lowest_plasma_frequency_eV": 3.11, "highest_plasma_frequency_eV": 3.93, "resistivity_times_mean_free_path_along_best_axis_1e-16_ohm_m2": 15.8, "resistivity_times_mean_free_path_along_worst_axis_1e-16_ohm_m2": 25.9}, "structure": {"cell": {"a": 7.127, "c": 3.68}, "sites": [["Pd", "3f", 0.3895, 0, 0], ["Pd", "3g", 0.729, 0, 0.5], ["In", "1a", 0, 0, 0], ["Te", "2d", "1/3", "2/3", 0.5]], "relaxed_in": "r²SCAN", "starting_structure": "a calculated one from the Alexandria database"}, "ground_state": {"method": "r²SCAN", "program": "dft", "energy_above_hull_meV_per_atom": 94, "magnetic_order": "none"}, "notes_on_the_results": {"notes": ["The plasma frequency is 3.11 eV in the ab plane and 3.93 along c, with a root mean square of 3.40. On their own k-mesh, these sums have 0.37 states per eV and atom at the Fermi level.", "The resistivity times λ is 25.9 × 10⁻¹⁶ Ω m² in the ab plane and 15.8 along c, with a harmonic mean of 21.4."]}, "run_times": {"this_property": ["r²SCAN single point with band energies, 2 runs (9 atoms, 396 k-points): 41 s (bands at 56 k-points) and 60 s (bands at 120 k-points) on 4 vCPUs (Intel Xeon).", "r²SCAN single point with band energies (9 atoms, 396 k-points, bands at 320 k-points): 51 s on 16 vCPUs (Intel Xeon).", "BoltzTraP2, band interpolation and Boltzmann transport, 2 runs (9 atoms, 3 bands): 5 s (56 irreducible k-points) and 5 s (120 irreducible k-points) on 4 vCPUs (AMD EPYC).", "Together these used 21 vCPU-minutes."]}}